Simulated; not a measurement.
{"formula": "Ca6Ag5", "space_group": "Immm", "property": "relaxed structure and formation energy", "method": {"name": "r²SCAN", "program": "dft", "known_error": "On alloys and other crystals with few anions or none in our tests, it missed measured formation enthalpies by 0.05 eV per atom and volumes by 1.5% on average. Its competing phases and elements may have used any of our builds. Put on one zero, their energies agreed within 0.13 meV per atom in nine of ten, but about one magnetic run in fifty ended in another state."}, "notes": ["A learned potential took the relaxation's first steps, and DFT finished it. No distortion of lower symmetry was looked for, except any that an order of spins or orbitals brings, so the crystal may be unstable against one.", "The hull is built from a list of measured and predicted phases of these elements, in the same method. Most of those were relaxed by a learned potential and then loosely by DFT, which in a few left the potential's cell as it was.", "In our tests the cohesive energies of 22 transition metals missed by 0.4 eV per atom on average, and a compound carries its elements' errors in proportion.", "The states at the Fermi level are averaged over about 0.1 eV.", "A label such as Ca1 counts that element's sites, in the structure's order.", "The formation energy is relative to fcc Ca and fcc Ag.", "Our list of phases has no other structure of this formula, so none was compared."], "structure": {"cell": {"a": 5.239, "b": 7.336, "c": 15.543}, "sites": [["Ca", "4g", 0, 0.2491, 0], ["Ca", "8l", 0, 0.2499, 0.3335], ["Ag", "2b", 0, 0.5, 0.5], ["Ag", "4i", 0, 0, 0.1666], ["Ag", "4j", 0.5, 0, 0.3307]], "relaxed_in": "r²SCAN", "before_relaxation": {"source": "a calculated one from the Alexandria database", "space_group": "Immm", "cell": {"a": 5.238, "b": 7.44, "c": 15.703}, "sites": [["Ca", "4g", 0, 0.2502, 0], ["Ca", "8l", 0, 0.2498, 0.3337], ["Ag", "2b", 0, 0.5, 0.5], ["Ag", "4i", 0, 0, 0.1671], ["Ag", "4j", 0.5, 0, 0.3312]]}}, "values": {"formation_energy_eV_per_atom": -0.237, "energy_above_hull_meV_per_atom": 52, "cohesive_energy_eV_per_atom": 2.68, "band_gap_eV": 0.0, "states_at_fermi_level_per_eV_per_atom": 0.78, "unenhanced_sommerfeld_coefficient_mJ_per_K2_per_mol_of_atoms": 1.83, "density_g_per_cm3": 4.34, "volume_Å3_per_atom": 27.15, "magnetic_order": "none", "dimensions_of_bonding": 3, "is_polar": false, "nearest_neighbours_Å": {"Ca–Ag": 3.14}, "neighbours": {"Ca1": "6 Ag (2 at 3.17, 2 at 3.19 and 2 at 3.21 Å) and 6 Ca (1 at 3.66 and 5 at 3.68 Å)", "Ca2": "7 Ag at 3.14 to 3.20 Å and 6 Ca (2 at 3.67, 2 at 3.68 and 2 at 3.69 Å)", "Ag1": "8 Ca (4 at 3.17 and 4 at 3.19 Å) and 4 Ag at 3.68 Å", "Ag2": "8 Ca (2 at 3.17, 2 at 3.18 and 4 at 3.20 Å) and 6 Ag (2 at 3.66, 2 at 3.67 and 2 at 3.68 Å)", "Ag3": "8 Ca (2 at 3.14, 4 at 3.20 and 2 at 3.21 Å) and 4 Ag (2 at 3.66 and 2 at 3.67 Å)"}, "lowest_mixture_of_other_formulas": [{"formula": "CaAg", "space_group": "Pnma", "share_of_atoms": 0.636, "formation_energy_eV_per_atom": -0.308, "structure_is_by_analogy": true}, {"formula": "Ca5Ag3", "space_group": "I4/mcm", "share_of_atoms": 0.364, "formation_energy_eV_per_atom": -0.257, "structure_is_from": "the Materials Project"}], "energy_above_that_mixture_meV_per_atom": 52}, "notes_on_the_results": {"notes": ["The CaAg in the mixture lies 2 meV per atom below a measured form, which is in space group Cmcm (COD 1509163).", "The relaxed crystal is itself among the listed phases, one from Alexandria.", "No lower state came from starting with parallel or opposed spins."]}, "run_times": {"relaxation_and_ground_state": ["The learned potential PET-MAD, first guess at the structure, which DFT may not use (11 atoms): 19 s on 4 vCPUs (AMD EPYC).", "r²SCAN single point, 8 runs (11 atoms): from 14 s (120 k-points, light settings) to 49 s (120 k-points, spin-polarised, light settings) on 4 vCPUs (AMD EPYC), summing to 4.0 min.", "r²SCAN single point, 3 runs: from 12 s (11 atoms, 320 k-points) to 31 s (22 atoms, 60 k-points, spin-polarised, light settings) on 16 vCPUs (AMD EPYC), summing to 74 s.", "r²SCAN relaxation (11 atoms, 135 k-points, 4 steps): 10 s on 16 vCPUs (AMD EPYC).", "r²SCAN single point with band energies (11 atoms, 144 k-points, bands at 136 k-points): 16 s on 16 vCPUs (AMD EPYC).", "Together these used 44 vCPU-minutes."]}}